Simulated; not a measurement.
{"film": "amorphous In–Ga–Zn oxide (In:Ga:Zn = 5:1:6)", "defect": "an oxygen vacancy", "method": "Plane-wave PAW DFT in VASP 6.6.1, with the potentials In_d, Ga_d_GW, Zn, O and H, at 450 eV, in a periodic amorphous cell of about 72 metal atoms, made self-consistent at the one k-point (¼, ¼, ¼). Each run begins with a rough one in PBEsol, which in a charged cell gives a BRMIX warning, as it starts from neutral atoms. Every run is a single point at a structure that r²SCAN relaxed in our DFT code, in a cell that a learned potential had quenched. A defect's structure is a minimum from a search about one site. It needn't be the lowest there, nor its charge the stable one. The cell has one defect for about 100 O, and a uniform background cancels any charge. Its O are matched to the perfect film's by the least movement, which also names any vacant site, and a distance from the defect is from the nearest of that site and its H. The O K edge is the absorption of X-rays by one O's 1s electron, in the dipole approximation, as the mean of three polarisations. The cell is made self-consistent, without spin, with a whole 1s electron or half of one taken from that O and from the cell, in the meta-GGA r²SCAN or LAK. With that density held, the empty levels are found at four special k-points. A line's energy is its level, plus the cost in total energy of the whole hole in the same functional, plus one constant for each method, which puts crystalline ZnO's highest peak at 537.6 eV, the median of seven published spectra, which span 1.1 eV. Lines are Gaussians, 1 eV wide at half height, and there are no vibrations or excitations of a second electron. Everything is for 528 to 548 eV. The edge is where the cross-section first reaches 0.25 Mb, the mean energy is weighted by it, and a peak is a maximum that stands out by 3% of the highest. An initial-state shift is the depth of r²SCAN's 1s level with no hole, less the mean in the perfect cell. For that, the levels of the half of the atoms that lie furthest from the defect are aligned with the perfect cell's. The O is the hydroxyl's, or at a vacancy the one within 4 Å whose level the vacancy changes most, up or down. It's compared with the O at the same site of the perfect film. A film's spectrum would be the mean over all its O. The initial-state shifts aren't corrected for the charged defect's periodic images or background. In, Ga and Zn count as bonded to O within 2.65, 2.35 and 2.5 Å, and to H within 2.45, 2.2 and 2.25, and H to O within 1.3.", "film's_making": "The film is modelled by 7 cubic, periodic and stoichiometric cells of 162 atoms, with no surface and no hydrogen of their own. A learned potential cooled each from a melt, at 10 K/ps from 1,900 to 700 K, at no pressure. 1 more of this film's cells was dropped for beginning to crystallise. r²SCAN relaxed the cells to zero pressure, though a cube keeps a shear stress of about 1 GPa, and aged them: it put a vacancy (neutral, and +2) or a proton at each O, or a hydride beside each metal atom, relaxed, undid that and relaxed again, and kept any form that was over 0.04 eV lower with no O–O or metal–metal bond. A wider search can still find lower ones. A sputtered or ALD film isn't made so, and its structure may differ.", "known_errors": "At three sites in r²SCAN with a whole hole, a 3×3×3 mesh in place of the four k-points changed the cross-section by 1% on average, and moved the edge and peaks by at most 0.1 eV, though a faint peak can come or go. No larger cell was tried, and no second code has repeated a spectrum.", "lab_check": "Six measured peaks of crystalline β-Ga₂O₃, In₂O₃ and Mg(OH)₂ were compared with our nearest ones. On the scale that we had fixed beforehand, from the highest peaks of ZnO and MgO, r²SCAN's with a whole hole were 1.0 eV off on average, or 30% of the peaks' spacing, which misses our bar of 15%. That matched different peaks of MgO, so after seeing the spectra we set the scale here on ZnO alone. On it the miss is 0.5 eV (15%) with a whole hole in either functional, which is no fresh test. Half a hole does as well on the oxides, but gives no separate first peak in the hydroxide. The heights weren't checked, and we found no measured spectrum of a film like these or of a defect.", "series": "O K edges: oxygen vacancies in amorphous In–Ga–Zn oxide (In:Ga:Zn = 5:1:6)", "cell": {"name": "cell 2, site 145", "atoms_with_no_defect": "In30 Ga6 Zn36 O90", "side_Å": 12.76, "film's_density_g/cm³": 6.14}, "charge": "+2", "metals_about_the_vacant_site_in_the_perfect_film": "In3", "atoms_within_4_Å_of_the_defect_or_described_below,_by_their_numbers_in_this_cell,_xyz_in_Å": "the vacant site: 0.00 0.00 0.00; In 3: -0.15 0.80 2.19; In 2: -1.87 -1.07 -1.18; O 79: 1.75 1.02 1.45; O 141: -0.09 -1.30 -2.15; O 102: -0.60 2.61 0.98; O 118: -2.04 0.98 -1.88; O 115: -1.42 -2.55 0.34; O 119: -0.09 -1.30 2.69; In 8: 1.93 -0.68 -2.19; In 23: -2.02 2.47 -0.53; O 103: 1.62 1.41 -2.45; In 21: 0.39 -3.01 1.36; Zn 39: 3.13 -0.34 1.14; O 78: -3.43 -0.61 0.18; O 122: -2.19 0.66 2.77; O 149: 3.57 -0.36 -0.80; O 85: 2.36 -2.25 1.78; In 17: 1.52 3.15 1.40", "about_this_form": ["The film doesn't go back once this defect is undone, so its changes include a lasting rearrangement."], "O": "atom 103", "is": "the most changed O within 4 Å", "neighbours_(and_how_many_O_each_metal_has)": "Ga at 1.85 Å (4 O), Zn at 2.03 Å (4 O), In at 2.13 Å (5 O)", "from_the_defect_Å": 3.26, "in_the_perfect_film": "Ga at 1.92 Å (4 O), Zn at 2.16 Å (4 O), In at 2.20 Å (5 O), In at 2.25 Å (5 O)", "moved_from_there_Å": 0.43, "initial-state_shift_in_r²SCAN_eV": -0.15, "of_which_the_change_from_the_perfect_film_eV": -0.79, "absorption_in_the_perfect_film": {"cross-section_in_Mb_at_every_0.5_eV_from_528_eV": {"r²SCAN, whole hole": "0.00 0.00 0.00 0.00 0.00 0.00 0.02 0.06 0.17 0.41 0.81 1.18 1.30 1.19 1.01 0.93 0.89 0.84 0.80 0.81 0.76 0.62 0.52 0.46 0.42 0.39 0.34 0.29 0.29 0.30 0.26 0.23 0.24 0.28 0.32 0.32 0.32 0.32 0.30 0.30 0.31", "r²SCAN, half a hole": "0.00 0.00 0.00 0.00 0.00 0.02 0.05 0.10 0.21 0.41 0.74 1.06 1.17 1.17 1.16 1.15 1.15 1.07 1.07 1.14 1.02 0.84 0.73 0.63 0.57 0.51 0.43 0.40 0.40 0.35 0.29 0.27 0.31 0.35 0.35 0.35 0.36 0.34 0.33 0.34 0.33", "LAK, whole hole": "0.00 0.00 0.00 0.00 0.00 0.00 0.02 0.07 0.18 0.42 0.81 1.16 1.26 1.17 1.02 0.94 0.89 0.82 0.77 0.77 0.71 0.57 0.49 0.44 0.39 0.37 0.33 0.28 0.28 0.29 0.26 0.23 0.24 0.28 0.31 0.32 0.32 0.32 0.30 0.30 0.31"}, "peaks_in_eV_(and_Mb)": {"r²SCAN, whole hole": "533.9 (1.31)", "r²SCAN, half a hole": "534.3 (1.18), 537.5 (1.14)", "LAK, whole hole": "533.9 (1.26)"}, "edge_eV": {"r²SCAN, whole hole": 532.21, "r²SCAN, half a hole": 532.13, "LAK, whole hole": 532.18}, "mean_energy_eV": {"r²SCAN, whole hole": 537.92, "r²SCAN, half a hole": 538.11, "LAK, whole hole": 537.9}}, "absorption_with_the_defect": {"cross-section_in_Mb_at_every_0.5_eV_from_528_eV": {"r²SCAN, whole hole": "0.00 0.00 0.00 0.00 0.01 0.03 0.09 0.21 0.35 0.53 0.79 0.98 1.01 0.90 0.85 0.83 0.78 0.74 0.74 0.80 0.75 0.63 0.59 0.57 0.56 0.52 0.47 0.41 0.35 0.32 0.30 0.31 0.33 0.33 0.32 0.30 0.28 0.28 0.29 0.29 0.30", "r²SCAN, half a hole": "0.00 0.00 0.00 0.01 0.03 0.07 0.14 0.23 0.33 0.50 0.71 0.86 0.90 0.95 0.98 0.96 0.90 0.85 0.95 1.03 0.92 0.83 0.79 0.78 0.75 0.71 0.63 0.51 0.44 0.39 0.40 0.43 0.41 0.38 0.35 0.33 0.32 0.32 0.31 0.32 0.35", "LAK, whole hole": "0.00 0.00 0.00 0.00 0.01 0.03 0.10 0.23 0.36 0.55 0.80 0.97 0.99 0.89 0.84 0.80 0.76 0.73 0.72 0.76 0.70 0.59 0.56 0.56 0.55 0.50 0.44 0.39 0.34 0.32 0.30 0.31 0.32 0.33 0.32 0.30 0.28 0.28 0.29 0.29 0.29"}, "peaks_in_eV_(and_Mb)": {"r²SCAN, whole hole": "533.8 (1.02), 537.6 (0.80)", "r²SCAN, half a hole": "535.0 (0.98), 537.4 (1.03), 543.6 (0.43)", "LAK, whole hole": "533.8 (1.00), 537.5 (0.76)"}, "edge_eV": {"r²SCAN, whole hole": 531.63, "r²SCAN, half a hole": 531.6, "LAK, whole hole": 531.59}, "mean_energy_eV": {"r²SCAN, whole hole": 538.12, "r²SCAN, half a hole": 538.38, "LAK, whole hole": 538.08}}, "change_from_the_perfect_film_eV": {"edge": {"r²SCAN, whole hole": -0.57, "r²SCAN, half a hole": -0.53, "LAK, whole hole": -0.59}, "mean energy": {"r²SCAN, whole hole": 0.2, "r²SCAN, half a hole": 0.27, "LAK, whole hole": 0.19}}, "run_times": ["r²SCAN ground state, with core levels and field gradients, in VASP, 2 runs (161 to 162 atoms): 599 to 861 s each on 16 vCPUs (AMD EPYC).", "r²SCAN single point with a core hole, and its absorption at that density, in VASP, 2 runs (161 to 162 atoms): 2,363 to 2,470 s each on 16 vCPUs (AMD EPYC).", "r²SCAN single point with half a core hole, and its absorption at that density, in VASP, 2 runs (161 to 162 atoms): 1,867 to 2,098 s each on 16 vCPUs (AMD EPYC, Intel Xeon).", "LAK single point with a core hole, and its absorption at that density, in VASP, 2 runs (161 to 162 atoms): 1,354 to 2,909 s each on 16 vCPUs (AMD EPYC).", "LAK ground state, with core levels and field gradients, in VASP, 2 runs (161 to 162 atoms): 692 to 936 s each on 16 vCPUs (AMD EPYC)."]}